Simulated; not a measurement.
{"formula": "Mg4MnO5", "space_group": "C2/m", "property": "lattice thermal conductivity", "of": {"temperature_K": 600}, "method": {"name": "the phonons' Boltzmann equation with three-phonon, four-phonon and isotope scattering but none by spins, and wave-like tunnelling between branches, on forces from r²SCAN+U", "program": "The DFT code, phono3py 4.13 and FourPhonon 1.3, with our own scripts for the force constants", "known_error": "In our test of r²SCAN near 300 K on 44 crystals that are bonded in three dimensions, it lay typically 13% above single crystals' measured values and 50% above polycrystals', and one in ten was off by a factor of 2. None of those was a metal or a magnet, or held hydrogen."}, "notes": ["The crystal is taken as perfectly ordered, and any mixing of its elements on one kind of site, as in a solid solution, would usually lower the conductivity, and greatly if their masses differ widely.", "The conductivity is a mean over directions, for the perfect lattice as it is at 0 K, whether or not that survives to this temperature.", "The force constants were fitted to the forces in 70 randomly displaced supercells, with Born charges found by perturbation theory with PBEsol+U, on the crystal as relaxed in that, with a U of 3.9 eV on Mn.", "The strongest bonds set the cubic forces' share, which says little of a loosely held atom.", "The carriers' medians are weighted by the heat that each mode carries, and that of the free path needn't be the product of the other two. These medians follow whichever modes still carry the heat, so more scattering can raise them.", "Branches are counted from the lowest at each wavevector.", "The phonons' mesh has 1,050 wavevectors, and a listed mode's share of the heat is that of all its equivalent wavevectors together. The modes nearest Γ also stand for the longer waves that the mesh misses, so their shares, and those of the lowest frequencies, depend on the mesh.", "Tunnelling between branches is in the conductivity, and is left out of the shares of the heat and of the medians.", "An element's sites are numbered in the order in which the structure lists them.", "The heat capacity and the diffusivity too are the vibrations' alone.", "Wavevectors q are in the reciprocal axes of the conventional cell.", "The remaining notes are on the crystal's structure and ground state.", "In our tests on oxides of divalent Mn or Ni, the gap in r²SCAN with a U was mostly too narrow, by up to 1.8 eV.", "r²SCAN+U can choose the wrong magnetic order, or give one to a crystal that really has none."], "values": {"conductivity_W_per_m_K": 8.0, "conductivity_by_axis_W_per_m_K": {"a": 8.0, "b": 10, "c": 6.9}, "principal_conductivities_W_per_m_K": [5.8, 8.1, 10], "isotopically_pure_conductivity_W_per_m_K": 8.1, "conductivity_in_100_nm_grains_W_per_m_K": 5.9, "conductivity_by_axis_within_one_100_nm_grain_W_per_m_K": {"a": 5.8, "b": 7.4, "c": 5.0}, "frequency_below_which_heat_is_carried_in_100_nm_grains_cm-1": {"50%": 157, "90%": 418}, "percent_of_heat_by_the_lowest_three_branches_in_100_nm_grains": 54, "lattice_thermal_diffusivity_mm2_per_s": 2.0, "isochoric_heat_capacity_MJ_per_m3_K": 4.0, "heat_carriers": {"median_free_path_nm": 17, "median_speed_km_per_s": 5.0, "median_lifetime_ps": 3.0, "percent_of_heat_capacity_that_carries_half_the_heat": 0.62}, "frequency_below_which_heat_is_carried_cm-1": {"50%": 114, "90%": 367}, "percent_of_heat_by_frequency_cm-1": {"0 to 50": 13, "50 to 100": 33, "100 to 150": 17, "150 to 200": 6, "200 to 250": 5, "250 to 300": 9, "300 to 350": 7, "350 to 400": 3, "400 to 450": 3, "over 450": 5}, "percent_of_heat_by_branch": {"1": 13, "2": 37, "3": 17, "4": 3, "5": 3, "6": 2, "7 to 30": 25}, "modes_that_carry_the_most_heat": [{"branch": 2, "at": "q = (0, 1/15, 0)", "equivalent_wavevectors": 2, "frequency_cm-1": 43, "speed_km_per_s": 5.7, "lifetime_ps": 79, "percent_of_heat": 5.8}, {"branch": 2, "at": "q = (1/5, 0, −1/7)", "equivalent_wavevectors": 2, "frequency_cm-1": 44, "speed_km_per_s": 5.7, "lifetime_ps": 66, "percent_of_heat": 4.5}, {"branch": 2, "at": "q = (1/5, 1/15, −1/7)", "equivalent_wavevectors": 4, "frequency_cm-1": 61, "speed_km_per_s": 5.5, "lifetime_ps": 35, "percent_of_heat": 3.8}, {"branch": 1, "at": "q = (1/5, 1/15, −1/7)", "equivalent_wavevectors": 4, "frequency_cm-1": 60, "speed_km_per_s": 5.5, "lifetime_ps": 30, "percent_of_heat": 3.3}, {"branch": 3, "at": "q = (0, 1/15, 0)", "equivalent_wavevectors": 2, "frequency_cm-1": 66, "speed_km_per_s": 8.7, "lifetime_ps": 12, "percent_of_heat": 2.0}, {"branch": 3, "at": "q = (1/5, 0, −1/7)", "equivalent_wavevectors": 2, "frequency_cm-1": 69, "speed_km_per_s": 8.9, "lifetime_ps": 11, "percent_of_heat": 1.8}, {"branch": 3, "at": "q = (1/5, 0, 0)", "equivalent_wavevectors": 2, "frequency_cm-1": 69, "speed_km_per_s": 9.0, "lifetime_ps": 11, "percent_of_heat": 1.8}, {"branch": 2, "at": "q = (1/5, 1/15, 0)", "equivalent_wavevectors": 4, "frequency_cm-1": 60, "speed_km_per_s": 5.6, "lifetime_ps": 16, "percent_of_heat": 1.8}], "heat_capacity_weighted_anharmonic_linewidth_percent_of_frequency": 3.1, "cubic_forces_at_classical_thermal_displacements_percent_of_harmonic": 18, "four_phonon_percent_of_heat_carrying_phonons_scattering": 13, "tunnelling_percent_of_conductivity": 12}, "structure": {"cell": {"a": 10.002, "b": 3.003, "c": 7.392, "beta": 119.58}, "sites": [["Mg", "4i", 0.2003, 0, 0.7976], ["Mg", "4i", 0.401, 0, 0.5989], ["Mn", "2a", 0, 0, 0], ["O", "2c", 0, 0, 0.5], ["O", "4i", 0.2032, 0, 0.3067], ["O", "4i", 0.395, 0, 0.1066]], "relaxed_in": "r²SCAN+U (U = 1.7 eV on Mn)", "starting_structure": "a calculated one from the Alexandria database"}, "ground_state": {"method": "r²SCAN+U", "program": "dft", "energy_above_hull_meV_per_atom": 16, "magnetic_order": "antiferromagnetic"}, "notes_on_the_results": {"notes": ["The direction of the lowest principal value lies 15° from the normal to a and b.", "The forces are those of the antiferromagnetic state that was calculated, at 0 K. Its spins then have less symmetry than the crystal, so the fit averages the force constants over their domains, and misses the harmonic forces by 0.4%. Heat that the spins carry is left out, and so is their scattering of phonons. That scattering would lower the lattice's part, above all where the spins are disordered. In our test at 300 K, MnF₂, MnO and MnTe, and NiO and Fe₂O₃ with a U, came out at 0.7 to 1.4 times their measured conductivities, but Cr₂O₃ at 3.4 times.", "The conductivity would be 17% higher without four-phonon scattering, and unchanged in the relaxation-time approximation.", "Our own correction for the longest sound waves, which phono3py's mesh samples poorly, gives 13% of the conductivity.", "The grains' walls are taken to scatter every phonon. The conductivity in grains includes 0.95 W/(m K) of tunnelling, which was calculated again with the walls' scattering added to the modes' widths. The values by axis within one grain include tunnelling.", "Tunnelling isn't calculated again for the mean values without four-phonon scattering and with one isotope of each element, but is held at 0.95 W/(m K).", "By the fitted force constants, the lowest optical mode at Γ is 175 cm⁻¹, moving the atoms mostly along b, with 72% of its kinetic energy on Mn, 17% on Mg (13% on Mg2) and 11% on O; and the lowest mode of the waves that double the cell, at q = (0, 0, 1/2), is 122 cm⁻¹, moving the atoms mostly along b, with 71% of its kinetic energy on Mn, 15% on O (12% on O3) and 14% on Mg (12% on Mg1). A mode can be low because its atoms are heavy, so these shares needn't show which atom is held most loosely.", "A separate calculation of its harmonic spectrum, by frozen waves, found no imaginary mode at its own wavevectors."]}, "run_times": {"this_property": ["Drawing of randomly displaced supercells: 3 s on 4 vCPUs (AMD EPYC).", "r²SCAN+U single point, 74 runs (spin-polarised): from 8 s (60 atoms, 4 k-points) to 31 s (100 atoms, 9 k-points) on 16 vCPUs (AMD EPYC), summing to 21 min.", "PBEsol+U single point (20 atoms, 60 k-points, spin-polarised): 12 s on 4 vCPUs (AMD EPYC).", "PBEsol+U single point (20 atoms, 210 k-points, spin-polarised): 15 s on 16 vCPUs (AMD EPYC).", "PBEsol+U relaxation (20 atoms, 60 k-points, spin-polarised, 5 steps): 7 s on 16 vCPUs (AMD EPYC).", "PBEsol+U single point with band energies, 2 runs (20 atoms, 210 k-points, spin-polarised): 13 s (bands at 14 k-points) and 25 s (bands at 149 k-points) on 16 vCPUs (AMD EPYC).", "PBEsol+U DFPT permittivity and Born charges with their ground state (20 atoms, 80 k-points, further k-points of its own for the field's response, spin-polarised): 35 s on 16 vCPUs (AMD EPYC).", "phono3py and FourPhonon, phonon Boltzmann transport with three-phonon scattering and randomly sampled four-phonon processes, after a fit of force constants to given forces (10 atoms, 1,050 three-phonon q-points): 6.1 min on 16 vCPUs (AMD EPYC).", "Together these used 7.7 vCPU-hours."]}}